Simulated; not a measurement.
{"film": "amorphous Zn₂SiO₄", "guest": "Sb", "method": "Plane-wave PAW DFT in our DFT code, at Γ, in fixed periodic cells with one added atom of the guest. Many starts were proposed by a learned potential, and r²SCAN found every structure here, with a cutoff of 330 eV, coarse grids and a held total spin. Energies are single points at those structures, with a free spin and the program's search for lower electronic states, in r²SCAN, r²SCAN+rVV10 and PBEsol at 570 eV, and in HSE06 and DD-PBE0 at 510 eV. (The cutoffs are smooth, and the program's warnings quote their upper ends, 10% higher.) Another method may prefer another site, spin or path than r²SCAN's. DD-PBE0 is PBE0 with 1/ε∞ of exact exchange, here 0.32. A full shell with a wide gap was tested for a magnetic state only in r²SCAN. There is no spin–orbit coupling, and no thermal or zero-point term. A cell's highest filled and lowest empty Kohn–Sham levels are given where they lie at the guest, shifted for its images, which can put them outside the gap.", "cells": "The film is modelled by 5 periodic cells, with no surface, which were chosen from 8 for a low energy and a wide gap. They were quenched from the melt, with springs to keep hot anions from pairing: 5 by the learned potential NEP89, under 1 GPa, at a median of about 8 K/ps. The learned potential PET-MAD-S 1.6 then annealed each briefly and kept whichever of 320 or more local disturbances lowered it, and r²SCAN+rVV10 relaxed it to zero stress. This record uses 2 of them.", "check_against_measurements": "We found no measured energy of solution or charge level to check these against. Ten ions' bonds in silica, two silicate glasses and As₂Se₃ were a mean of 3.7% from those in X-ray absorption, and mostly too long, which missed our mark of 3%. The measured ions have compensating charges nearby, which these lack, and six are in a glass of another composition.", "known_errors": "Cells scatter by a median 0.14 eV, and in 10 trials another seed's first search moved the stablest energy by a mean of 0.15 eV (each about 6% of a typical one), and at worst by 0.65 eV. In cells four times as large, 9 energies at charge +1 moved by a mean of 0.02 eV (about 1%), 16 at +2 by 0.10 eV (2%), and 10 at higher charges by 0.25 eV (5%), and at worst by 0.53 eV. About a tenth of charged sites have a potential that is centred away from the guest, and can be further off. VASP's r²SCAN, at the same structures, differed from 21 energies of solution by a mean of 0.04 eV (1.5%). A search twice as hard found a site over 0.1 eV lower for 16 of 81 charges, and ended that much higher for 3. Real films have rarer and deeper sites, and other defects, than a few small cells do, and their density may differ.", "film_alone": {"atoms_in_a_cell": {"O": 64, "Si": 16, "Zn": 32}, "density_g_per_cm3": 4.56, "r²SCAN_permittivity_at_Γ_as_a_median_of_three_cells": {"static": 9.92, "optical": 3.15}, "gap_at_Γ_eV": {"r²SCAN": 2.85, "r²SCAN+rVV10": 2.79, "PBEsol": 2.27, "HSE06": 4.15, "DD-PBE0": 5.62}}, "definitions": "An energy of solution is that of moving one atom from its own crystal (rhombohedral Sb, relaxed in each semilocal method on a dense mesh), or from the vacuum, to the lowest site found in a cell. Any electrons go to or from the middle of that method's gap. A real contact sets another Fermi level, and each eV higher adds the charge × 1 eV, so a negative energy needn't mean that the metal dissolves. A charge is the whole cell's, and needn't be the guest's oxidation state. Its images are corrected by Kumagai and Oba's scheme. Charges from −1 to +4 were tried. A learned potential relaxed over 100 starts in a cell, in its voids and its bonds, and at each charge r²SCAN relaxed the lowest few and some others. In cell 1 r²SCAN also started from low sites found there for Ni, Fe and Ru. In cell 2 r²SCAN also started from low sites found there for Pt, Ir and Au. The guest replaces no atom, so a slow reaction with the film could end lower. A charge has values only if r²SCAN leaves no loose electron, hole or spin in the film in at least half of the cells, though the film's own bonds may take up or give a pair of electrons. A level under 0 or over the gap lies in a band. Two of the film's atoms count as bonded up to 0.33 Å over their covalent radii's sum, unless both are Si, Ge, B or P and they share two or more N, O or C neighbours. A bond is listed as broken or made only if their distance also changes by over 0.5 Å, and a metal's contacts with metals, Si or Ge aren't listed.", "stablest_charge_at_mid-gap": {"r²SCAN": "+3", "r²SCAN+rVV10": "+3", "PBEsol": "+3", "HSE06": "+3", "DD-PBE0": "+3"}, "references'_moments_μB": {"the_free_atom": 3.0}, "mean_charge_levels_over_the_valence_edge_eV": {"r²SCAN": {"+3/+1": 2.19, "+1/−1": 2.27}, "r²SCAN+rVV10": {"+3/+1": 2.2, "+1/−1": 2.24}, "PBEsol": {"+4/+3": -0.59, "+3/+1": 1.95, "+1/−1": 2.08}, "HSE06": {"+4/+3": 0.2, "+3/+1": 3.12, "+1/−1": 3.28}, "DD-PBE0": {"+4/+3": 0.94, "+3/+1": 3.93, "+1/−1": 4.12}}, "methods_agree_on": {"the_stablest_charge": true, "the_sign_from_its_crystal": true, "the_sign_from_the_free_atom": true}, "by_charge": {"−1": {"mean_from_its_crystal_eV": {"r²SCAN": 3.02, "r²SCAN+rVV10": 2.78, "PBEsol": 2.83}, "mean_from_the_free_atom_eV": {"r²SCAN+rVV10": -0.01, "PBEsol": -0.27, "HSE06": 1.22, "DD-PBE0": 1.25}, "r²SCAN_lowest_sites": {"cell 1": {"charge_correction_in_that_eV": 0.14, "film's_bonds_changed": {"broken": {"Zn–O": 6}, "made": {"Zn–O": 5}}, "neighbours_Å": "O 2.10, Zn 2.44, Zn 2.46, Zn 2.49, O 2.49", "guest's_Bader_charge_e": 0.38, "cell's_moment_μB": 0, "highest_filled_level": {"over_the_film's_valence_edge_eV": 1.46, "share_on_the_guest": 0.35}, "atoms_within_3.6_Å_of_the_guest_xyz": "O 1.85 0.97 0.20; Zn -0.33 -1.32 2.03; Zn -1.81 1.61 -0.46; Zn -0.32 -0.55 -2.41; O -1.95 -1.47 0.50; Si 1.94 2.56 -0.09; Zn 3.13 -0.21 -0.77; Si -2.00 -2.49 -0.75; O -1.24 2.16 2.16; O 2.64 -2.01 -0.32; O 0.53 3.29 -0.21; O -1.87 -1.78 -2.26; O -1.88 -0.37 2.97; O 0.91 -3.14 1.39; O -0.65 -3.41 -0.73"}, "cell 2": {"charge_correction_in_that_eV": 0.15, "film's_bonds_changed": {"broken": {"Zn–O": 4}, "made": {"Zn–O": 3}}, "guest's_Bader_charge_e": 0.3, "cell's_moment_μB": 0, "highest_filled_level": {"over_the_film's_valence_edge_eV": 1.81, "share_on_the_guest": 0.37}}}}, "0": {"mean_from_its_crystal_eV": {"r²SCAN": 2.31, "r²SCAN+rVV10": 2.03, "PBEsol": 2.17}, "mean_from_the_free_atom_eV": {"r²SCAN": -0.23, "r²SCAN+rVV10": -0.76, "PBEsol": -0.93, "HSE06": 0.19, "DD-PBE0": 0.14}, "r²SCAN_lowest_sites": {"cell 1": {"film's_bonds_changed": {"broken": {"Zn–O": 1}, "made": {"Zn–O": 2}}, "neighbours_Å": "O 2.20, O 2.47, Zn 2.52, Zn 3.14", "guest's_Bader_charge_e": 0.5, "cell's_moment_μB": 1.0, "guest's_Hirshfeld_moment_μB": 0.61, "highest_filled_level": {"over_the_film's_valence_edge_eV": 1.89, "share_on_the_guest": 0.53}}, "cell 2": {"film's_bonds_changed": {"broken": {"Zn–O": 3}, "made": {"Zn–O": 1}}, "neighbours_Å": "O 2.04, Zn 2.49, Zn 3.11", "guest's_Bader_charge_e": 0.56, "cell's_moment_μB": 1.0, "guest's_Hirshfeld_moment_μB": 0.65, "highest_filled_level": {"over_the_film's_valence_edge_eV": 1.76, "share_on_the_guest": 0.57}}}}, "+1": {"mean_from_its_crystal_eV": {"r²SCAN": 1.34, "r²SCAN+rVV10": 1.08, "PBEsol": 0.95}, "mean_from_the_free_atom_eV": {"r²SCAN": -1.2, "r²SCAN+rVV10": -1.71, "PBEsol": -2.15, "HSE06": -1.19, "DD-PBE0": -1.37}, "r²SCAN_lowest_sites": {"cell 1": {"charge_correction_in_that_eV": 0.18, "film's_bonds_changed": {"broken": {"Zn–O": 5}, "made": {"Zn–O": 3}}, "neighbours_Å": "O 2.03, O 2.03, Zn 2.48, O 2.52, Zn 2.56", "guest's_Bader_charge_e": 1.19, "cell's_moment_μB": 0, "highest_filled_level": {"over_the_film's_valence_edge_eV": 0.39, "share_on_the_guest": 0.3}}, "cell 2": {"charge_correction_in_that_eV": 0.13, "film's_bonds_changed": {"broken": {"Zn–O": 9}, "made": {"Zn–O": 4}}, "neighbours_Å": "O 2.05, O 2.17, O 2.24, Zn 2.55, Zn 2.61", "guest's_Bader_charge_e": 1.22, "cell's_moment_μB": 0, "highest_filled_level": {"over_the_film's_valence_edge_eV": 0.71, "share_on_the_guest": 0.27}}}}, "+4": {"mean_from_its_crystal_eV": {"r²SCAN": 1.7, "r²SCAN+rVV10": 1.34, "PBEsol": 1.04}, "mean_from_the_free_atom_eV": {"r²SCAN": -0.84, "r²SCAN+rVV10": -1.45, "PBEsol": -2.06, "HSE06": -1.4, "DD-PBE0": -1.73}, "r²SCAN_lowest_sites": {"cell 1": {"charge_correction_in_that_eV": 1.99, "film's_bonds_changed": {"broken": {"Zn–O": 16}, "made": {"Zn–O": 13}}, "neighbours_Å": "O 1.95, O 2.03, O 2.04", "guest's_Bader_charge_e": 2.03, "cell's_moment_μB": 1.0}, "cell 2": {"charge_correction_in_that_eV": 1.83, "film's_bonds_changed": {"broken": {"Zn–O": 32}, "made": {"Zn–O": 27}}, "guest's_Bader_charge_e": 2.44, "cell's_moment_μB": 1.0, "guest's_Hirshfeld_moment_μB": 0.34, "highest_filled_level": {"over_the_film's_valence_edge_eV": -0.92, "share_on_the_guest": 0.31}, "lowest_empty_level": {"over_the_film's_valence_edge_eV": 0.13, "share_on_the_guest": 0.29}}}}}, "charges_with_no_value": {"+2": "In r²SCAN an electron lies in the film, away from the guest, in most or all of the cells."}, "notes_on_the_results": {"doubts": ["At charge +4 in cell 1, in r²SCAN, r²SCAN+rVV10, PBEsol, HSE06 and DD-PBE0, a hole lies in the film, or in a new bond between its anions."]}, "run_times": ["the guest's starting places, by geometry alone, 2 runs: 7 s each on 4 vCPUs (AMD EPYC 9755).", "relaxations with a learned potential, and not DFT, 24 runs (113 atoms): 6 to 39 s each on one shared H100.", "relaxations at each charge, in r²SCAN at the searches' cutoff, in our DFT code, 2 runs (113 atoms): 161 to 166 s each on one H100.", "relaxations at each charge, in r²SCAN at the searches' cutoff, in our DFT code, 12 runs (113 atoms): 264 to 1,252 s each on 4 vCPUs (AMD EPYC 9755).", "single points in r²SCAN, then r²SCAN+rVV10, then PBEsol, with the search for lower states, in our DFT code, 12 runs (112 to 113 atoms): 65 to 344 s each on 8 vCPUs (AMD EPYC, AMD EPYC 9755).", "single points in HSE06, then DD-PBE0, with the search for lower states, in our DFT code, 2 runs (112 atoms): 13 to 15 s each on one H200.", "relaxations of the film with the guest taken out, in r²SCAN at the searches' cutoff, in our DFT code, 4 runs (112 atoms): 272 to 1,102 s each on 4 vCPUs (AMD EPYC 9755).", "single points in r²SCAN, with the search for lower states, in our DFT code, 4 runs (112 atoms): 107 to 243 s each on 8 vCPUs (AMD EPYC 9755).", "single points in HSE06, then DD-PBE0, with the search for lower states, in our DFT code, 10 runs (113 atoms): 20 to 53 s each on one H100.", "the free atom in r²SCAN, in our DFT code (1 atoms): 38 s on 8 vCPUs (AMD EPYC).", "the free atom in r²SCAN+rVV10, in our DFT code (1 atoms): 64 s on 8 vCPUs (AMD EPYC).", "the free atom in PBEsol, in our DFT code (1 atoms): 25 s on 8 vCPUs (AMD EPYC).", "the free atom in HSE06, in our DFT code (1 atoms): 30 s on 8 vCPUs (AMD EPYC).", "the free atom in DD-PBE0, in our DFT code (1 atoms): 34 s on 8 vCPUs (AMD EPYC 9755).", "the guest's own crystal, relaxed in r²SCAN, in our DFT code (2 atoms): 23 s on 8 vCPUs (AMD EPYC).", "the guest's own crystal, relaxed in r²SCAN+rVV10, in our DFT code (2 atoms): 21 s on 8 vCPUs (AMD EPYC).", "the guest's own crystal, relaxed in PBEsol, in our DFT code (2 atoms): 15 s on 8 vCPUs (AMD EPYC)."]}